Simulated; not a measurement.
{"formula": "Na3Sc3ZrSe8", "space_group": "R-3m", "property": "refractive index and optical absorption", "method": {"name": "r²SCAN by independent particles, moved to HSE06's gap, without excitons, local fields, phonons or spin–orbit coupling", "program": "dft", "known_error": "In our tests on 54 crystals with direct gaps over 1.2 eV, it missed the refractive index measured below the gap by 3% on average, while Abbe numbers were about a quarter too high, and absorption near the edge was often only half the measured."}, "notes": ["The onsets share the error of HSE06's gap. In our tests on 150 semiconductors to which it gave 1 to 4 eV, HSE06 missed the measured gap by 0.3 eV on average, and was up to about 1 eV too narrow in ionic ones.", "The remaining notes are on the crystal's structure and ground state.", "The gap in r²SCAN is typically 20 to 30% too narrow, by our tests."], "caution": "Some of these results are doubtful; see the notes after them.", "structure": {"cell": {"a": 7.792, "c": 20.87}, "sites": [["Na", "9d", 0.5, 0, 0.5], ["Sc", "9e", 0.5, 0, 0], ["Zr", "3a", 0, 0, 0], ["Se", "6c", 0, 0, 0.2603], ["Se", "18h", 0.1669, 0.8331, 0.5938]], "relaxed_in": "r²SCAN", "starting_structure": "a calculated one from the Alexandria database"}, "values": {"refractive_index_at_long_wavelengths": 2.59, "electronic_permittivity": 6.7, "refractive_index_at_589_nm": 2.98, "refractive_index_at_589_nm_by_polarisation": {"across c": 3.16, "along c": 2.59}, "birefringence_at_long_wavelengths": 0.295, "birefringence_at_589_nm": 0.573, "abbe_number": null, "onset_of_direct_absorption_at_1_per_μm_eV": 2.01, "onset_above_band_gap_eV": 0.17, "onset_of_direct_absorption_at_10_per_μm_eV": 2.68, "direct_absorption_at_589_nm_per_μm": 1.6, "efficiency_of_an_ideal_solar_cell_0.5_μm_thick_by_direct_absorption_percent": 20.8}, "ground_state": {"method": "r²SCAN", "program": "dft", "energy_above_hull_meV_per_atom": 0, "magnetic_order": "none"}, "notes_on_the_results": {"notes": ["Every transition is moved up by 0.49 eV, which makes the least direct gap 1.84 eV, as in HSE06. That is also its band gap.", "The transition across r²SCAN's least direct gap, at Γ, is weak: its Kane energy 2|p|²/m is 0.05 eV, as a mean over polarisations (0.07 across c and 0.00 along c). That is summed over the 2 transitions within about 0.03 eV of the lowest. The first transition at that point whose mean Kane energy is 1 eV or more lies 0.77 eV higher.", "Some polarisation reaches 1 per μm at 1.95 eV, and at 2.55 eV all of them do, a spread of 0.60 eV. By axis, it is first reached at 1.95 eV across c and 2.55 eV along c.", "Up to 9 eV, the mean ε₂, smoothed by 0.1 eV, has peaks of 9.4 at 3.2 eV and 9.2 at 5.3 eV.", "Light of 589 nm lies above the direct gap, so the index there is the real part of a complex one, which we haven't tested and which can change fast with the wavelength. The mean index rises by 0.3797 from 656 to 486 nm, for an Abbe number of 5.2, which doesn't count, since the crystal absorbs at or near those wavelengths.", "Sunlight (AM1.5G) offers 18.5 mA/cm² above the band gap of 1.84 eV, of which a film 500 nm thick on a mirror, with no reflection at its front, absorbs 14.7. With only the radiative loss of a perfect absorber with that gap, a film's efficiency would be 20.8%.", "Spin–orbit coupling, which is left out, narrows the least direct gap by 0.17 eV, and may move the onsets by as much. The absorption at 589 nm could then be much stronger."]}, "run_times": {"this_property": ["HSE06 single point with band energies (15 atoms, 50 k-points, bands at 2 k-points): 28 s on 16 vCPUs (AMD EPYC).", "r²SCAN single point with independent-particle optics (15 atoms, 4×4×4 k-mesh, 188 bands, k·p interpolation between the k-points): 68 s on 4 vCPUs (Intel Xeon).", "r²SCAN single point with independent-particle optics (15 atoms, 4×4×4 k-mesh, 1 k-point for the optics, 43 empty bands): 23 s on 4 vCPUs (Intel Xeon).", "Together these used 14 vCPU-minutes."]}}